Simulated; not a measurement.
{"formula": "Sr2Pt4Zn5", "space_group": "Fmmm", "property": "optical response and colour of a metal", "method": {"name": "r²SCAN", "program": "dft", "known_error": "In our tests on 21 metals, its reflectance near 633 nm missed the measured one by 4 percentage points in the median, but by 19 to 28 in copper, TiN and AuAl₂, and in an earlier test by 38 in VN."}, "notes": ["The spectrum is that of independent particles, without local fields or spin–orbit coupling. The free electrons' damping isn't calculated, but taken as 0.1 eV. The transitions between bands are smeared by 0.1 eV, and their lifetimes, which would smooth peaks and dips, are left out.", "A reflectance is a flat surface's at normal incidence, and the colour is that of its mirror reflection in daylight. They and ε are means over polarisations. The film is free-standing and has that mean ε, and the sunlight is AM1.5G. The sphere is far smaller than the wavelength, and a value for a range is a mean over photon energy.", "The lowest plasmon is taken as the first energy at which ε₁ rises through zero with an ε₂ under 2, or under 5 if that zero is sharp. The strongest peak of energy loss can lie far higher. Over 8 eV ε₁ often grazes zero, so the plasmon can be many eV wide, and another zero could have counted. Its energy hasn't been tested against measurement."], "structure": {"cell": {"a": 5.572, "b": 9.905, "c": 15.519}, "sites": [["Sr", "8i", 0, 0, 0.3501], ["Pt", "16m", 0, 0.1557, 0.1265], ["Zn", "4a", 0, 0, 0], ["Zn", "8e", 0.25, 0.25, 0], ["Zn", "8f", 0.25, 0.25, 0.25]], "relaxed_in": "r²SCAN", "starting_structure": "a calculated one from the Alexandria database"}, "values": {"unscreened_plasma_energy_of_free_electrons_eV": 3.8, "least_unscreened_plasma_energy_over_polarisations_eV": 2.09, "polarisation_of_plasmon_and_onset": "along c", "lowest_plasmon_eV": 10.13, "interband_onset_eV": null, "reflectance_percent": {"450 nm": 51, "550 nm": 56, "633 nm": 60, "650 nm": 61}, "permittivity_at_633_nm": {"ε1": -6.9, "ε2": 15}, "interband_ε2": {"0.5 eV": 60, "0.75 eV": 31, "1 eV": 39, "1.25 eV": 35, "1.5 eV": 25, "2 eV": 14, "3 eV": 7.7, "5 eV": 5.1}, "plasmonic_quality_−ε1/ε2_at_633_nm": 0.47, "colour_CIELAB": {"L*": 80, "a*": 0, "b*": 5, "C*": 5}, "sunlight_absorbed_by_an_opaque_piece_percent": 39, "daylight_through_a_10_nm_film_percent": 32, "width_of_hyperbolic_range_eV": 0.0, "absorption_of_a_small_sphere_in_water_um2_per_um3": {"400 to 700 nm": 23, "700 to 1350 nm": 4.5}, "mean_interband_ε2_from_800_to_2500_nm": 36}, "ground_state": {"method": "r²SCAN", "program": "dft", "energy_above_hull_meV_per_atom": 49, "magnetic_order": "none"}, "notes_on_the_results": {"notes": ["The free electrons' plasma energy is 3.80 eV (2.1 along a, 2.8 along b and 5.6 along c). The plasmon is given for light polarised along c, where the crystal conducts best. That polarisation's ε₁ first rises through zero at 6.95 eV, but with an ε₂ of 2.2 that is too damped to count as a plasmon. With such a loss a zero counts only if its width is under a fifth of its energy, and this one's width is 4.94 eV. The lowest zero that is sharp, or has little loss, is the plasmon at 10.13 eV.", "For light polarised along c, the ε₂ of the transitions between bands is already over 1 at 0.3 eV, the lowest energy that is looked at, so no onset is given. A clear window, in which it stays under 1 just above the plasmon, is looked for only where the plasmon lies under 5 eV.", "At 633 nm, by axis, ε is −2.4 + 16i along a, −4.5 + 15i along b and −14 + 13i along c. Depending on the polarisation, it reflects 53% along a, 56% along b and 72% along c, a contrast of 19 points.", "The absorption of a small sphere of it in water has no strong, clear peak between 0.5 and 5 eV, but rises to 85 μm² per μm³ by 5 eV. The sphere's plasmon needs ε₁ near −3.5 and a small ε₂.", "From 4.05 eV to 6.02 eV, ε₁ is negative for one polarisation and positive for another, and that is the widest of several such stretches. But to count as hyperbolic it has to be larger in size than ε₂ in both, and no such range is 0.05 eV wide. Within that stretch it comes nearest at 4.60 eV, where ε is −1.6 + 6.5i along a, 1.3 + 4.9i along b and −2.8 + 5.5i along c."]}, "run_times": {"this_property": ["r²SCAN single point with independent-particle optics (11 atoms, 324 k-points, 169 bands, k·p interpolation between the k-points): 3.6 min on 4 vCPUs (AMD EPYC)."]}}